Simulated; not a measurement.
{"formula": "HgO2", "space_group": "C2/m", "property": "phonon spectrum", "method": {"name": "harmonic phonons by finite displacements in r²SCAN+rVV10", "program": "The DFT code for the forces and phonopy 4.13 for the interpolation, with our own scripts for the force constants and sums", "known_error": "In our tests of r²SCAN on insulators without moments, the highest optical frequency at Γ, without any longitudinal shift, was typically 1.3% from the measured one (91 crystals) and the entropy at 298 K 1.2% (62), with nine in ten within about 6 and 4%, but one soft polar mode was 30% too low."}, "notes": ["The force constants are from frozen waves at 24 distinct wavevectors, on a superlattice that is at least 13 Å across.", "The LO–TO splitting is from Born charges and ε∞ found by perturbation theory with r²SCAN.", "The sums over the modes are given whether or not the crystal survives to each temperature, and leave out anharmonicity and thermal expansion.", "An instability between the calculated wavevectors could be missed, as could a weak one to a uniform strain.", "The Debye temperature is that of a Debye spectrum with the same mean frequency, and can lie far from the usual one, which rests on the sound waves.", "The dispersion's lines are in the reciprocal axes of the conventional cell, and run from Γ up to the wave that doubles the primitive cell. A point with * is interpolated, which is least sure for the lowest branches, and can make a real mode imaginary. At ζ = 0 the longitudinal modes have their shift for that direction.", "Wavevectors q are in the reciprocal axes of the conventional cell.", "The values leave out spin–orbit coupling.", "The remaining notes are on the crystal's structure and ground state.", "A real form can lie above another if it is made at high pressure or temperature. DFT can also misrank two forms, as r²SCAN puts rutile above anatase, and hcp Co above bcc."], "caution": "The crystal's structure or ground state is in some doubt; see the notes after the results.", "structure": {"cell": {"a": 4.685, "b": 4.915, "c": 4.093, "beta": 115.03}, "sites": [["Hg", "2a", 0, 0, 0], ["O", "4i", 0.4796, 0, 0.313]], "relaxed_in": "r²SCAN+rVV10", "starting_structure": "a measured one from the Crystallography Open Database"}, "values": {"has_imaginary_modes": false, "highest_frequency_cm-1": 876, "optical_frequencies_at_gamma_cm-1": [117, 131, 203, 503, 518, 861], "frequencies_at_zone_boundary_cm-1": {"q = (1/2, 1/2, 1/2)": [14, 48, 86, 148, 181, 278, 507, 523, 855], "q = (0, 0, 1/2)": [30, 51, 105, 150, 173, 209, 413, 579, 872], "q = (1, 0, 0)": [33, 68, 88, 168, 187, 223, 515, 543, 855], "q = (1/2, 1/2, 0)": [39, 82, 105, 142, 150, 164, 428, 599, 875], "q = (1, 0, 1/2)": [67, 86, 139, 147, 220, 230, 430, 603, 870]}, "dispersion_cm-1": {"(ζ, 0, 0)": {"ζ = 0": [0, 0, 0, 117, 131, 211, 518, 548, 861], "ζ = 1/4*": [20, 27, 87, 113, 151, 177, 478, 578, 870], "ζ = 1/2": [54, 59, 111, 135, 146, 177, 439, 603, 876], "ζ = 3/4*": [63, 82, 99, 137, 188, 193, 471, 581, 866], "ζ = 1": [33, 68, 88, 168, 187, 223, 515, 543, 855]}, "(0, ζ, 0)": {"ζ = 0": [0, 0, 0, 117, 203, 234, 503, 518, 861], "ζ = 1/4*": [14, 28, 43, 111, 208, 229, 505, 520, 859], "ζ = 1/2": [26, 49, 75, 120, 214, 218, 510, 526, 856], "ζ = 3/4*": [31, 63, 87, 152, 196, 223, 514, 538, 855], "ζ = 1": [33, 68, 88, 168, 187, 223, 515, 543, 855]}, "(0, 0, ζ)": {"ζ = 0": [0, 0, 0, 117, 131, 218, 518, 523, 861], "ζ = 1/8*": [9, 21, 49, 114, 138, 217, 493, 544, 863], "ζ = 1/4": [20, 38, 95, 111, 152, 213, 460, 561, 867], "ζ = 3/8*": [27, 48, 107, 133, 167, 210, 428, 574, 871], "ζ = 1/2": [30, 51, 105, 150, 173, 209, 413, 579, 872]}}, "density_of_states": {"bin_width_cm-1": 50, "percent_of_modes": [10, 18, 15, 13, 8, 3, 0, 0, 4, 5, 5, 7, 1, 0, 0, 0, 0, 11]}, "mean_frequency_cm-1": 293, "mean_frequency_by_element_cm-1": {"Hg": 91, "O": 394}, "debye_temperature_of_the_mean_frequency_K": 562, "widest_gap_cm-1": 249, "branch_groups": [{"branches": 6, "range_cm-1": [0, 289], "kinetic_energy_percent": {"O": 52, "Hg": 48}}, {"branches": 2, "range_cm-1": [413, 606], "kinetic_energy_percent": {"O": 95}}, {"branches": 1, "range_cm-1": [855, 876], "kinetic_energy_percent": {"O": 100}}], "zero_point_energy_meV_per_atom": 54.5, "vibrational_free_energy_meV_per_atom": {"50 K": 53, "100 K": 49, "200 K": 30, "298 K": 3, "600 K": -119, "1000 K": -336}, "vibrational_entropy_J_per_K_mol_atoms": {"50 K": 5.4, "100 K": 12.5, "200 K": 23.0, "298 K": 30.5, "600 K": 45.8, "1000 K": 58.0}, "isochoric_heat_capacity_J_per_K_mol_atoms": {"50 K": 7.6, "100 K": 12.7, "200 K": 17.5, "298 K": 20.2, "600 K": 23.3, "1000 K": 24.3}, "isochoric_specific_heat_at_298_K_J_per_g_K": 0.26, "mean_on_site_force_constant_N_per_m": {"Hg": 200, "O": 213}, "rms_displacement_along_one_axis_at_298_K_Å": {"Hg": 0.135, "O": 0.153}, "rms_displacement_along_one_axis_at_0_K_Å": {"Hg": 0.038, "O": 0.069}, "rms_displacement_by_axis_at_298_K_Å": {"Hg": {"a": 0.149, "b": 0.137, "c": 0.141}, "O": {"a": 0.145, "b": 0.187, "c": 0.137}}}, "ground_state": {"method": "r²SCAN+rVV10", "program": "dft", "energy_above_hull_meV_per_atom": 320, "magnetic_order": "none"}, "notes_on_the_results": {"notes": ["The optical frequencies at Γ are without the shift of the longitudinal modes, which takes none above the highest.", "The zone's boundary is listed only where a wave doubles the cell. The softest mode there has 88% of its kinetic energy on Hg and 12% on O.", "The remaining notes are on the crystal's structure and ground state.", "The crystal's relaxation moved far from the starting structure.", "Its cell's c ends 16% longer than in the measured structure from which it began, which is beyond the usual error.", "Another structure of this formula, a measured one (COD 1539442) in space group Pbca, lies 18 meV per atom below the crystal.", "At its size, the gap in r²SCAN+rVV10 is typically 20 to 40% too narrow, by our tests, and can be under half the real one."]}, "run_times": {"this_property": ["r²SCAN+rVV10 single point, 21 runs (3 atoms): from 7 s (1,344 k-points) to 29 s (12×12×12 k-mesh) on 4 vCPUs, summing to 7.0 min.", "r²SCAN+rVV10 single point, 150 runs: from 7 s (6 atoms, 672 k-points) to 50 s (12 atoms, 336 k-points) on 16 vCPUs, summing to 38 min.", "r²SCAN DFPT permittivity and Born charges with their ground state (3 atoms, 360 k-points, further k-points of its own for the field's response): 50 s on 4 vCPUs (Intel Xeon).", "phonopy, phonon spectrum and thermal properties from given force constants, 2 runs (3 atoms): 2 to 3 s each on 4 vCPUs (AMD EPYC).", "phonopy, phonon density of states from given force constants (3 atoms): 2 s on 4 vCPUs (AMD EPYC).", "phonopy, phonon dispersion from given force constants (3 atoms): 2 s on 4 vCPUs (AMD EPYC).", "Together these used 11 vCPU-hours."]}}